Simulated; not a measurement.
{"formula": "Sc4TaN5", "space_group": "Immm", "property": "orbital make-up of the electronic states", "method": {"name": "r²SCAN, with Löwdin's projections of the states", "program": "our DFT code", "known_error": "In our tests on 61 crystals, our DFT code and VASP agreed within 0.05 eV on a centre and 1 point on a share nine times in ten, but another choice of orbitals often changes a share by 10 to 60% of itself, and typically moves a centre by 0.1 eV, or by 0.3 for an early metal's d and 0.7 for a metal's p."}, "notes": ["Our DFT code projects the states on free atoms' orbitals, made orthogonal by Löwdin's method, and our own script averages over energy, so counts and shares are approximate.", "A shell's centre is the mean energy of the middle 80% of its filled states, over all its element's atoms, and its marks are the means around their 10% and 90% points. Its count includes its share of the bonds, so a formally empty shell has one too.", "What a shell has below the lowest energy that is counted, as in the 2s bands of N, O and F, is left out, so its count can be short.", "Energies are from the Fermi level, and states are counted down to −12 eV. A shell may have gaps between its marks, so its centre is a mean and needn't be a level. Weight in a distant band can pull a mark far out, and the centre too.", "Densities of states are of both spins, and are converged to about 5%, except beside narrow peaks and in dips. Those at the Fermi level are averaged over about 0.1 eV, so beside a steep edge they take in its tail.", "The rest of the states lies in shells that aren't named, such as most elements' outer s, or in no orbital, as between the atoms. Most metals' empty p shells aren't projected on, so their neighbours' counts and shares take in part of that weight.", "The d shell of Sc is wide enough to take in part of the neighbours' states, so its weight in the filled states and at the Fermi level can be too high.", "These states are calculated without spin–orbit coupling, which would split Ta 5d."], "values": {"filled_shells": {"Sc 3d": {"electrons_per_atom": 1.5, "centre_eV": -4.13, "lower_mark_eV": -6.1, "upper_mark_eV": -1.5}, "Ta 5d": {"electrons_per_atom": 3.1, "centre_eV": -4.62, "lower_mark_eV": -6.8, "upper_mark_eV": -0.5}, "N 2p": {"electrons_per_atom": 4.2, "centre_eV": -4.57, "lower_mark_eV": -6.4, "upper_mark_eV": -3.0}}, "states_at_the_fermi_level_per_eV_per_atom": 0.17, "mean_states_per_eV_per_atom_in_ranges_from_the_fermi_level": {"−1.5 to 0 eV": 0.12, "−0.3 to 0 eV": 0.16, "0 to 0.3 eV": 0.19, "0 to 1.5 eV": 0.29}, "shares_at_the_fermi_level_percent": {"Sc 3d": 39, "Ta 5d": 38, "N 2p": 20, "the rest": 2}, "states_at_the_fermi_level_per_eV_per_atom_of_its_element": {"Sc 3d": 0.17, "Ta 5d": 0.67, "N 2p": 0.07}}, "structure": {"cell": {"a": 3.147, "b": 4.444, "c": 15.821}, "sites": [["Sc", "4i", 0, 0, 0.1995], ["Sc", "4i", 0, 0, 0.3991], ["Ta", "2a", 0, 0, 0], ["N", "2d", 0.5, 0, 0.5], ["N", "4j", 0.5, 0, 0.0966], ["N", "4j", 0.5, 0, 0.3001]], "relaxed_in": "r²SCAN", "starting_structure": "a calculated one from the Alexandria database"}, "ground_state": {"method": "r²SCAN", "program": "our DFT code", "energy_above_hull_meV_per_atom": 37, "magnetic_order": "none"}, "notes_on_the_results": {"notes": ["Within 1.5 eV of the Fermi level the density of states, per eV and atom and averaged over about 0.1 eV, is highest (0.41) at the upper end of that range. Within 1.5 eV of the Fermi level it is lowest (0.046) at the lower end of that range."]}, "run_times": {"this_property": ["Our DFT code, r²SCAN single point with density of states (10 atoms, 12×12×12 k-mesh, 21×21×21 k-mesh for the density of states): 42 s on 16 vCPUs (AMD EPYC)."]}}